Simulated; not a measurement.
{"formula": "Mg4P6N12Se", "space_group": "I-43m", "property": "Pockels effect", "method": {"name": "r²SCAN perturbation theory for χ⁽²⁾, the Raman tensors, the Born charges and the vibrations at Γ, in a clamped cell at 0 K and at low optical frequency", "program": "The DFT code, with our own scripts for combining those by Veithen, Gonze and Ghosez's formula", "known_error": "In our tests on ten bulk crystals with gaps over 1.5 eV in r²SCAN, a main entry was typically 16% from the measured one and 0.6 to 1.3 times it, but three or four times off against films of AlN and GaN, and other entries were rougher."}, "notes": ["r is in Voigt's notation, with x, y and z along a, b and c. Symmetry gives the entries that aren't listed, and all change sign in the inverted crystal.", "Each largest value is over all polarisations of the light and directions of the field. The field's sense, which isn't given, is the one that makes r positive, and its parts' signs follow that.", "A field E changes the refractive index n by −n³rE/2.", "A direction in square brackets is a lattice vector's.", "The remaining notes are on the crystal's structure and ground state.", "The gap in r²SCAN is typically 20 to 30% too narrow, by our tests."], "structure": {"cell": {"a": 8.331}, "sites": [["Mg", "8c", 0.177, 0.177, 0.177], ["P", "12d", 0.25, 0.5, 0], ["N", "24g", 0.1436, 0.1436, 0.4202], ["Se", "2a", 0, 0, 0]], "relaxed_in": "r²SCAN", "starting_structure": "a guess, made by putting other elements into another crystal's structure, and relaxing or resizing it with learned potentials"}, "values": {"largest_r_pm_per_V": 1.0, "largest_n3r_pm_per_V": 7.27, "largest_n3r_over_the_permittivity_along_the_field_pm_per_V": 0.97, "of_the_largest_r": {"light_polarised": "along [111]", "field": "along [111]", "electrons_part_pm_per_V": 0.87, "ions_part_pm_per_V": 0.13, "clamped_permittivity_along_the_field": 7.5, "vibrations_that_give_most": [{"frequency_cm-1": 207, "part_pm_per_V": -0.23, "kinetic_energy": "66% on N, 21% on Mg and 12% on P"}, {"frequency_cm-1": 563, "part_pm_per_V": 0.14, "kinetic_energy": "48% on P and 48% on N"}, {"frequency_cm-1": 330, "part_pm_per_V": 0.12, "kinetic_energy": "47% on Mg and 43% on N"}]}, "r_pm_per_V": {"r41": -0.87}, "electrons_parts_pm_per_V": {"r41": -0.76}, "ions_parts_pm_per_V": {"r41": -0.11}, "refractive_index": 1.937}, "ground_state": {"method": "r²SCAN", "program": "dft", "energy_above_hull_meV_per_atom": 0, "magnetic_order": "none"}, "notes_on_the_results": {"notes": ["The electrons' response keeps r²SCAN's own gap, which is about 5.6 eV on its k-mesh, though a mesh can miss the band edges. The cell is clamped, as above its acoustic resonances, so the part that a piezoelectric strain adds is left out.", "The product n³r is largest for about the same light and field as r.", "The ratio of n³r to the clamped permittivity along the field is largest for about the same light and field as r."]}, "run_times": {"this_property": ["r²SCAN DFPT Raman tensors and χ⁽²⁾ with their ground state (23 atoms, 3×3×3 k-mesh, further k-points of its own for the field's response): 42 s on 16 vCPUs (AMD EPYC).", "r²SCAN DFPT Γ-point phonons, permittivity and Born charges with their ground state (23 atoms, 32 k-points, further k-points of its own for the field's response): 27 s on 16 vCPUs (AMD EPYC).", "Together these used 18 vCPU-minutes."]}}